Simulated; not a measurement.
{"formula": "GeO2", "space_group": "P3_121", "property": "phonon-limited carrier mobility", "of": {"carriers": "holes"}, "method": {"name": "Iterated Boltzmann equation with all phonons and electron–phonon matrix elements in PBEsol at the structure given, dipoles and quadrupoles included, on bands that our own script fitted to HSE06's, with spin–orbit coupling in the bands but not in the permittivities", "program": "ABINIT 10.8.3, and our DFT code for HSE06's bands"}, "notes": ["The conductivity mass is the harmonic mean over three axes.", "Values without an axis are means over directions.", "The acoustic phonons' share is that of the resistivity's mean over directions, on the coarser mesh of wavevectors.", "The remaining notes are on the crystal's structure and ground state.", "A real form can lie above another if it is made at high pressure or temperature. DFT can also misrank two forms, as r²SCAN puts rutile above anatase, and hcp Co above bcc.", "The gap in r²SCAN is typically 20 to 30% too narrow, by our tests."], "caution": "Some of these results are doubtful; see the notes after them.", "values": {"drift_mobility_300K_cm2_per_V_s": 0.59, "drift_mobility_by_axis_300K_cm2_per_V_s": {"a": 0.34, "c": 1.1}, "weighted_mobility_300K_cm2_per_V_s": 67, "diffusion_coefficient_300K_cm2_per_s": 0.015, "momentum_relaxation_time_300K_fs": 2.4, "acoustic_branches_share_of_resistance_to_nearest_5_percent": 15, "conductivity_mass_300K_in_electron_masses": 7.0, "conductivity_mass_by_axis_300K_in_electron_masses": {"a": 11, "c": 4.1}, "density_of_states_mass_of_all_valleys_300K_in_electron_masses": 24, "effective_density_of_states_300K_1e19_per_cm3": 290, "modelled_seebeck_coefficient_at_1e18_per_cm3_300K_microvolt_per_K": 820, "modelled_highest_power_factor_300K_microwatt_per_cm_K2": 4.5, "electronic_permittivity": 2.8, "static_permittivity": 6.0, "highest_phonon_energy_meV": 118}, "structure": {"cell": {"a": 4.988, "c": 5.675}, "sites": [["Ge", "3a", 0.451, 0, "1/3"], ["O", "6c", 0.093, 0.6968, 0.4232]], "relaxed_in": "r²SCAN", "starting_structure": "a measured one from the Crystallography Open Database"}, "ground_state": {"method": "r²SCAN", "program": "our DFT code", "energy_above_hull_meV_per_atom": 58, "magnetic_order": "none"}, "notes_on_the_results": {"notes": ["At their thermal speed the carriers would travel less than 0.5 nm between collisions, so transport in bands, which the calculation assumes, doesn't hold.", "Of the holes, 24% lie in two valleys at K, 61% in six valleys near k = (0.33, 0, 0.1) in the cell's reciprocal vectors (2 meV further from the gap) and 15% in three valleys at L (3 meV further from the gap). HSE06 can misplace one valley against another by 0.1 eV, which could change the mobility severalfold. The valleys' places and number are PBEsol's.", "The permittivities are PBEsol's, with its gap widened by 1.96 eV, as much as HSE06 widens it between PBEsol's edges. 1/ε∞ − 1/ε₀, together with the polar phonons' energy, sets how strongly those of long wavelength scatter. At shorter wavelengths the scattering keeps more of PBEsol's own screening.", "The Seebeck coefficient and the power factor are from a model with these carriers alone, in which the conductivity is a power of the energy, fitted to the Boltzmann equation's solution. The power factor is the highest within the doping that the model covers, at about 2 × 10²¹ per cm³. The model leaves out scattering by dopants, screening by their carriers, and phonon drag. In our tests on 19 samples of seven crystals, within the doping that it covers, it gave 0.3 to 1.4 times the measured Seebeck coefficients, and typically 0.8 times. It gave 1.2 to 6 times four measured power factors. Whether a crystal with so wide a gap can be doped that far isn't calculated.", "With PBEsol's own bands (conductivity mass 8.5 mₑ) and electronic permittivity (3.2), the mobility would be about 0.82 times as high. With a third as many wavevectors for the carriers, the mobility is 3% lower. That is for the mean. The coarser mesh gives 0.32 in the basal plane and 1.1 along c.", "The holes are so heavy that they may be trapped as polarons and hop. Their mobility would then be far lower than this.", "The remaining notes are on the crystal's structure and ground state.", "The crystal lies 58 meV per atom above another structure of this formula, one from the Materials Project in space group P4_2/mnm."], "on_the_method": {"known_error": "It leaves out defects, dopants, polarons and two-phonon scattering, and our tests, in which ten mobilities came out 0.7 to 3.2 times those measured, had no carriers as slow as these."}}, "run_times": {"this_property": ["ABINIT, PBEsol search for band valleys with its ground state (9 atoms, bands with spin–orbit coupling): 46 min on 32 vCPUs (Intel Xeon).", "ABINIT, PBEsol DFPT electron–phonon coupling with its ground state and iterative Boltzmann mobilities (9 atoms, 48-point q-mesh, k-meshes up to 14×14×12 near the band edge, bands with spin–orbit coupling): 7.4 h on 60 vCPUs (AMD EPYC)."]}}